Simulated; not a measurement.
{"formula": "Ca3PaPu2N6", "space_group": "C2/m", "property": "band gap", "method": {"name": "HSE06, without phonons or spin–orbit coupling", "program": "The DFT code, with its own PAW data", "known_error": "We have no test on such magnets, and in our tests on four magnetic dioxides of actinides HSE06 missed the measured gap by 0.3 eV on average."}, "notes": ["HSE06 with spin–orbit coupling isn't set up here for magnets.", "Spin–orbit coupling, which is left out, splits a partly filled f shell, and may change this gap markedly.", "The remaining notes are on the crystal's structure and ground state.", "Few compounds of Pa have been made, so a missing competing phase is likelier than usual.", "A partly filled 5f shell has several states in r²SCAN, and a calculation can end in one that is up to 0.1 eV per atom above the lowest, with another gap and another ranking of the magnetic orders. In our tests, r²SCAN's volumes for metals with moments on plutonium ran from 6% too small to 10% too large.", "The ground state's moments on plutonium are the spins alone, without the orbital moments that spin–orbit coupling brings. The real moments on plutonium, and their order, may be quite different, and in many such metals they vanish.", "DFT can miss strong correlation in the 5f bands of protactinium and plutonium, so the real states at the Fermi level may be quite different.", "r²SCAN can give a metal moments that are too large, or that the real one lacks, and can choose the wrong order."], "caution": "The crystal's structure or ground state is in some doubt; see the notes after the results.", "values": {"band_gap_eV": 0.77, "gap_type": null, "least_direct_gap_eV": null, "band_gap_with_spin_orbit_eV": null}, "structure": {"cell": {"a": 6.13, "b": 10.581, "c": 6.046, "beta": 109.42}, "sites": [["Ca", "2a", 0, 0, 0], ["Ca", "4g", 0, 0.3332, 0], ["Pa", "2d", 0, 0.5, 0.5], ["Pu", "4h", 0, 0.1659, 0.5], ["N", "4i", 0.2559, 0, 0.7221], ["N", "8j", 0.236, 0.3376, 0.7189]], "relaxed_in": "r²SCAN", "starting_structure": "a calculated one from the Alexandria database"}, "ground_state": {"method": "r²SCAN", "program": "dft", "energy_above_hull_meV_per_atom": 21, "band_gap_eV": 0.0, "band_gap_with_spin_orbit_eV": 0.0, "magnetic_order": "ferromagnetic", "kind_of_order_is_decided_in_this_method": false}, "notes_on_the_results": {"notes": ["By itself the majority spin has a gap of 0.77 eV, and the minority spin one of 2.74.", "The band edges were sought over the whole zone, but the least direct gap wasn't.", "HSE06's state is the lowest that the DFT code found in a search among other orbitals, spin states and valences, in the ground state's cell and magnetic order.", "It lies 10 meV per atom below the state that HSE06 reaches without a search, which over the whole zone has no gap, or one under 0.05 eV.", "Atoms of Pu whose moments are alike in size in r²SCAN, at about 4.00 μB, have from 4.02 to 4.49 μB in it.", "Its electrons have less symmetry than the structure, which wasn't relaxed in that state.", "A distortion would probably widen the gap.", "The search can miss a lower state, and doesn't try orders of the charges or orbitals that need a larger cell.", "The gap is from a k-mesh of 100 points, and changes by under 1% on one of 294.", "The structure was relaxed as a metal's, since r²SCAN leaves it no gap.", "The remaining notes are on the crystal's structure and ground state.", "The magnetic order is undecided, since the lowest states are too close to rank with confidence."]}, "run_times": {"this_property": ["HSE06 single point (12 atoms, 100 k-points, spin-polarised): 3.0 min on 16 vCPUs (Intel Xeon).", "HSE06 search for a lower state of the electrons (12 atoms, 100 k-points, spin-polarised): 31 min on 16 vCPUs (Intel Xeon).", "HSE06 single point with a search for the band edges (12 atoms, 100 k-points, spin-polarised): 3.3 min on 16 vCPUs (Intel Xeon).", "HSE06 single point with a search for the band edges, on a denser k-mesh (12 atoms, 294 k-points, spin-polarised): 11 min on 16 vCPUs (Intel Xeon).", "HSE06 single point, repeated for the band edges of the state without a search (12 atoms, 100 k-points, spin-polarised): 2.5 min on 16 vCPUs (Intel Xeon).", "HSE06 single point for the band edges of the state without a search (12 atoms, 100 k-points, spin-polarised): 1.9 min on 16 vCPUs (Intel Xeon).", "Together these used 14 vCPU-hours."]}}